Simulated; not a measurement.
{"formula": "NiAuBi3", "space_group": "P2_1/m", "property": "relaxed structure and formation energy", "method": {"name": "r²SCAN+rVV10", "program": "dft"}, "notes": ["A learned potential took the relaxation's first steps, and DFT finished it. No distortion of lower symmetry was looked for, except any that an order of spins or orbitals brings, so the crystal may be unstable against one.", "The values with spin–orbit coupling rest on a further run, with no atom moved. All the others leave it out. In our tests on four compounds of Pb, formation energies lay 0.12 eV per atom below measured enthalpies on average without the coupling, and 0.03 below with it.", "The hull is built from a list of measured and predicted phases of these elements, in the same method. Most of those were relaxed by a learned potential and then loosely by DFT, which in a few left the potential's cell as it was.", "In our tests the cohesive energies of 22 transition metals missed by 0.4 eV per atom on average, and a compound carries its elements' errors in proportion.", "Without spin–orbit coupling, which lowers free atoms of Tl, Pb, Bi and Po, the cohesive energy is too high.", "The states at the Fermi level are averaged over about 0.1 eV.", "A label such as Bi1 counts that element's sites, in the structure's order.", "The formation energy is relative to ferromagnetic fcc Ni, fcc Au and rhombohedral Bi.", "Our list of phases has no other structure of this formula, so none was compared."], "values": {"formation_energy_eV_per_atom": 0.01, "energy_above_hull_meV_per_atom": 14, "cohesive_energy_eV_per_atom": 3.26, "band_gap_eV": 0.0, "states_at_fermi_level_per_eV_per_atom": 0.42, "unenhanced_sommerfeld_coefficient_mJ_per_K2_per_mol_of_atoms": 1.0, "density_g_per_cm3": 12.01, "volume_Å3_per_atom": 24.4, "magnetic_order": "none", "formation_energy_with_spin_orbit_eV_per_atom": 0.063, "band_gap_with_spin_orbit_eV": 0.0, "states_at_fermi_level_with_spin_orbit_per_eV_per_atom": 0.47, "dimensions_of_bonding": 3, "is_polar": false, "nearest_neighbours_Å": {"Ni–Ni": 2.58, "Ni–Bi": 2.72, "Au–Bi": 2.91}, "neighbours": {"Ni": "2 Ni at 2.58 Å and 7 Bi (4 at 2.72, 2 at 2.77 and 1 at 2.89 Å)", "Au": "7 Bi at 2.91 to 3.25 Å", "Bi1": "3 Ni (2 at 2.72 and 1 at 2.89 Å), 1 Au at 2.91 Å and 4 Bi (2 at 3.37 and 2 at 3.46 Å)", "Bi2": "1 Ni at 2.72 Å and 3 Au (2 at 2.91 and 1 at 2.94 Å)", "Bi3": "3 Ni (1 at 2.72 and 2 at 2.77 Å), 3 Au (2 at 3.12 and 1 at 3.25 Å) and 4 Bi (2 at 3.37 and 2 at 3.46 Å)"}, "lowest_mixture_of_other_formulas": [{"formula": "NiBi2", "space_group": "Pnnm", "share_of_atoms": 0.6, "formation_energy_eV_per_atom": -0.003, "structure_is_by_analogy": true}, {"formula": "AuBi", "space_group": "P6_3/mmc", "share_of_atoms": 0.4, "formation_energy_eV_per_atom": -0.004, "structure_is_from": "Alexandria"}], "energy_above_that_mixture_meV_per_atom": 14}, "structure": {"cell": {"a": 7.746, "b": 4.021, "c": 7.911, "beta": 98.03}, "sites": [["Ni", "2e", 0.073, 0.25, 0.0843], ["Au", "2e", 0.3936, 0.25, 0.7132], ["Bi", "2e", 0.0184, 0.25, 0.715], ["Bi", "2e", 0.3481, 0.25, 0.3381], ["Bi", "2e", 0.7194, 0.25, 0.0208]], "relaxed_in": "r²SCAN+rVV10", "before_relaxation": {"source": "a calculated one from the Alexandria database", "space_group": "P2_1/m", "cell": {"a": 7.848, "b": 4.097, "c": 8.042, "beta": 98.45}, "sites": [["Ni", "2e", 0.0738, 0.25, 0.0811], ["Au", "2e", 0.3914, 0.25, 0.714], ["Bi", "2e", 0.015, 0.25, 0.7181], ["Bi", "2e", 0.3487, 0.25, 0.338], ["Bi", "2e", 0.7169, 0.25, 0.0188]]}}, "notes_on_the_results": {"notes": ["The relaxed crystal is itself among the listed phases, one from Alexandria.", "No lower state came from starting with parallel or opposed spins."], "on_the_method": {"known_error": "On compounds with a large volume per atom in our tests, it missed measured formation enthalpies by 0.06 eV per atom and volumes by 1.7% on average. Its competing phases and elements may have used any of our builds. Put on one zero, their energies agreed within 0.13 meV per atom in nine of ten, but about one magnetic run in fifty ended in another state."}}, "run_times": {"relaxation_and_ground_state": ["The learned potential PET-OMat, first guess at the structure, which DFT may not use (10 atoms): 9 s on 4 vCPUs (AMD EPYC).", "r²SCAN+rVV10 single point, 2 runs (10 atoms): 15 s (150 k-points, light settings) and 21 s (36 k-points, spin-polarised) on 4 vCPUs (AMD EPYC).", "r²SCAN+rVV10 single point, 13 runs: from 4 s (10 atoms, 168 k-points, light settings) to 31 s (20 atoms, 90 k-points, spin-polarised, light settings) on 16 vCPUs (AMD EPYC), summing to 2.8 min.", "r²SCAN+rVV10 relaxation, 2 runs (10 atoms, 5 steps): 14 s (150 k-points) and 23 s (360 k-points) on 16 vCPUs (AMD EPYC).", "r²SCAN+rVV10 single point with band energies (10 atoms, 180 k-points, bands at 286 k-points): 19 s on 16 vCPUs (AMD EPYC).", "r²SCAN+rVV10 single point with density of states (10 atoms, 80 k-points, 640-point k-mesh for the density of states): 10 s on 16 vCPUs (AMD EPYC).", "r²SCAN+rVV10+SOC single point with density of states (10 atoms, 80 k-points, 640-point k-mesh for the density of states): 62 s on 16 vCPUs (AMD EPYC).", "Together these used 82 vCPU-minutes."]}}